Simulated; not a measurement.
{"formula": "Bi3GaS6", "space_group": "Cmc2_1", "property": "point defect", "of": {"defect": "Ga on Bi's site", "site": ["Bi", "8b", 0.1861, 0.3959, 0.0706]}, "method": {"name": "r²SCAN+rVV10 supercell at one k-point, searched from several starting structures in PBEsol, corrected for its size, and set against HSE06's band edges", "program": "VASP 6.6.1, with our DFT code for the band edges and the permittivity, and pydefect 0.10.1 for the correction"}, "notes": ["Charges from +4 to −2 were calculated, in a supercell of 60 atoms whose images lie 10.9 Å apart. There, at one mean-value k-point, away from Γ, VASP relaxed 23 defect structures with PBEsol, and then, with r²SCAN+rVV10, the best at each charge that the defect held. A relaxation stops, often at its first step in the second functional, once it is predicted to gain under 4 meV more in the first or 8 meV in the second, and that gain is counted. One that runs out of steps may have up to 50 meV left. The size correction (after Kumagai and Oba) uses a static permittivity of 40 to 90 by axis. Of two sites it is on the one that is lowest at a charge of −2, by 0.37 eV in PBEsol. Its other charges were started only there, and on another site its levels may differ.", "This Ga has no valence electron left to give once the defect's charge is 0, so at +2 and +4 the further holes are on the host's atoms. Only the nearest neighbours are listed, so longer bonds may be left out.", "The remaining notes are on the crystal's structure and ground state.", "Without spin–orbit coupling, the gap in r²SCAN+rVV10 of a compound of Pb, Bi or Po can be far wider than the real one, as it is in PbTe and Bi₂Te₃.", "With spin–orbit coupling a gap in r²SCAN+rVV10 is usually too narrow, so it needn't be nearer the real one than the gap without."], "caution": "Some of these results are doubtful; see the notes after them.", "values": {"host_band_gap_eV": 2.14, "stable_charges": [4, 2, 0, -2], "transition_levels": [{"charges": "+4/+2", "above_valence_band_eV": 0.58, "below_conduction_band_eV": 1.56}, {"charges": "+2/0", "above_valence_band_eV": 1.43, "below_conduction_band_eV": 0.72}, {"charges": "0/-2", "above_valence_band_eV": 1.8, "below_conduction_band_eV": 0.34}], "formation_energy_with_fermi_level_at_valence_band_top_eV": {"+4": -2.98, "+3": -1.98, "+2": -1.81, "0": 1.04, "-1": 2.96, "-2": 4.64}, "formation_energy_with_fermi_level_in_mid_gap_eV": 0.33, "growth_for_these_energies": {"favours_the_defect": "most", "chemical_potentials_from_elements_at_0_K_eV": {"Ga": -1.47, "Bi": -0.56}, "in_equilibrium_with": ["the phases into which the crystal would decompose, in its place", "solid Bi₂S₃ from the Materials Project", "solid Ga₂S₃ from the Materials Project"]}}, "structure": {"cell": {"a": 10.984, "b": 13.597, "c": 6.538}, "sites": [["Bi", "4a", 0, 0.1019, 0], ["Bi", "8b", 0.1861, 0.3959, 0.0706], ["Ga", "4a", 0, 0.3022, 0.6146], ["S", "4a", 0, 0.2798, 0.2744], ["S", "4a", 0, 0.4553, 0.7572], ["S", "8b", 0.1608, 0.028, 0.2877], ["S", "8b", 0.1639, 0.2353, 0.7826]], "relaxed_in": "r²SCAN+rVV10", "starting_structure": "a calculated one from the Alexandria database"}, "ground_state": {"method": "r²SCAN+rVV10", "program": "our DFT code", "energy_above_hull_meV_per_atom": 34, "magnetic_order": "none"}, "notes_on_the_results": {"notes": ["Aligned by the mean electrostatic potential, HSE06's valence-band top lies 0.29 eV below r²SCAN+rVV10's, and its conduction-band bottom 0.14 eV above r²SCAN+rVV10's, whose gap is 1.71 eV with the supercell's settings. These values leave out spin–orbit coupling, which narrows the ground state's gap by 0.51 eV. Unless it is said below, a deep level stays put while those edges move, so its depth changes by that edge's shift.", "The level (+4/+2) takes more than one electron at once (negative U), and there the charge +3 lies 0.41 eV higher. The level (+2/0) takes more than one electron at once (negative U), and there the charge +1 lies 0.71 eV higher by a hydrogen-like estimate. The level (0/−2) takes more than one electron at once (negative U), and there the charge −1 lies 0.12 eV higher.", "At a charge of −2, it has 7 S at 2.71 to 3.20 Å, where Bi had 7 S at 2.71 to 3.12 Å. At a charge of 0, it has 5 S at 2.30 to 2.65 Å, where Bi had 7 S at 2.71 to 3.12 Å (of which 2 S are now 3.63 to 3.90 Å away), and lies 0.7 Å off the site. At a charge of +2, it has 4 S at 2.25 to 2.32 Å, where Bi had 7 S at 2.71 to 3.12 Å (of which 3 S are now 3.36 to 3.93 Å away), and lies 1.0 Å off the site, and one S atom has moved 1.7 Å towards the defect's site, and two S have formed a bond of 2.06 Å. At a charge of +4, it has 4 S at 2.28 to 2.36 Å, where Bi had 7 S at 2.71 to 3.12 Å (of which 3 S are now 3.32 to 3.48 Å away), and lies 1.2 Å off the site, and one S atom has moved 2.1 Å towards the defect's site, and two S have formed a bond of 2.05 Å.", "These energies put the crystal 34 meV per atom above its competing phases of other formulas, so it is taken as level with them, which narrows the chemical potentials' range or fixes them.", "At a charge of +4 the defect can capture an electron from the conduction-band bottom, which frees 1.15 eV. Its luminescence isn't settled, since with the atoms held the charge of +3 didn't stay on the defect, so these numbers are only for information. The atoms then rearrange, by 19.3 amu^½ Å in mass-weighted distance, and give 1.30 eV to phonons, which is more than that, so it gives off no light. Of that relaxation, 0.10 eV is the correction for the cell's size, mostly for the ions' polarisation beyond it. The motion and its forces are only those within the cell. An atom moves by 1.5 Å or more, so that distance is too long if a like site lies nearer. By the forces that set off that motion, the phonons' mean energy is 7 meV, and so the Huang–Rhys factor is 193. The two states' parabolas cross 0.00 eV up, which is the classical barrier to capture without light. Any error in HSE06's gap passes into these energies. This capture is at the level (+4/+3), 0.99 eV above the valence-band top and 1.15 eV below the conduction-band bottom. That isn't among the levels above, since the state at a charge of +3 misses being stable by 0.41 eV where it comes nearest. In that state, with one unpaired electron and 55% of the atoms' spin on two S, it has 4 S at 2.24 to 2.35 Å, where Bi had 7 S at 2.71 to 3.12 Å (of which 3 S are now 3.42 to 3.89 Å away), and lies 1.1 Å off the site, and one S atom has moved 2.1 Å towards the defect's site, and two S have formed a bond of 2.01 Å.", "With the Fermi level less than 0.91 eV above the valence-band top its energy is below zero, so it would form until it had pushed the Fermi level back."], "on_the_method": {"known_error": "This sort of defect wasn't checked systematically, but donors' levels deeper than 0.1 eV were 0.4 eV from measured ones on average, and anion vacancies' 0.6 eV; formation energies were 0.5 eV off for Schottky and Frenkel pairs, nearly all in halides, and a like calculation of neutral oxygen vacancies was 0.8 eV off."}}, "run_times": {"this_property": ["Our DFT code, r²SCAN single point, 2 runs (20 atoms): 16 s (24 k-points) and 53 s (90 k-points) on 4 vCPUs (AMD EPYC).", "Our DFT code, r²SCAN single point with band energies, 2 runs (20 atoms, 24 k-points): 20 s (bands at 36 k-points) and 21 s (bands at 50 k-points) on 16 vCPUs (AMD EPYC).", "Our DFT code, r²SCAN single point with band energies (20 atoms, 24 k-points, bands at 7 k-points): 23 s on 4 vCPUs (AMD EPYC).", "Our DFT code, HSE06 single point with band energies (20 atoms, 36 k-points, bands at 6 k-points): 2.6 min on 32 vCPUs (Intel Xeon).", "Our DFT code, r²SCAN single point with band energies (20 atoms, 54 k-points, bands at 4 k-points): 37 s on 4 vCPUs (Intel Xeon).", "Our DFT code, r²SCAN DFPT Γ-point phonons, permittivity and Born charges with their ground state (20 atoms, 36 k-points, further k-points of its own for the field's response): 2.5 min on 16 vCPUs (Intel Xeon).", "Our DFT code, r²SCAN DFPT Γ-point phonons with their ground state (20 atoms, 120 k-points): 8.0 min on 16 vCPUs (Intel Xeon).", "pydefect, finite-size charge corrections, 27 runs: 1 to 3 s each on 4 vCPUs, summing to 53 s.", "Its runs, timed or not, include those on the perfect crystal, and any on an element, but not those behind its hull of competing phases."]}}